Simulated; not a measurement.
{"formula": "Ba7SrAu3", "space_group": "Cm", "property": "orbital make-up of the electronic states", "method": {"name": "r²SCAN+rVV10, with Löwdin's projections of the states", "program": "our DFT code", "known_error": "In our tests on 61 crystals, our DFT code and VASP agreed within 0.05 eV on a centre and 1 point on a share nine times in ten, but another choice of orbitals often changes a share by 10 to 60% of itself, and typically moves a centre by 0.1 eV, or by 0.3 for an early metal's d and 0.7 for a metal's p."}, "notes": ["Our DFT code projects the states on free atoms' orbitals, made orthogonal by Löwdin's method, and our own script averages over energy, so counts and shares are approximate.", "A shell's centre is the mean energy of the middle 80% of its filled states, over all its element's atoms, and its marks are the means around their 10% and 90% points. Its count includes its share of the bonds, so a formally empty shell has one too.", "Energies are from the Fermi level, and states are counted down to −12 eV, or −17 for Ba 5p. A shell may have gaps between its marks, so its centre is a mean and needn't be a level. Weight in a distant band can pull a mark far out, and the centre too.", "Densities of states are of both spins, and are converged to about 5%, except beside narrow peaks and in dips. Those at the Fermi level are averaged over about 0.1 eV, so beside a steep edge they take in its tail.", "The rest of the states lies in shells that aren't named, such as most elements' outer s, or in no orbital, as between the atoms. Most metals' empty p shells aren't projected on, so their neighbours' counts and shares take in part of that weight.", "The empty d shells of Ba and Sr are projected on for the shares, and not for the counts.", "The d shells of Ba and Sr are wide enough to take in part of the neighbours' states, so their weight at the Fermi level can be too high.", "These states are calculated without spin–orbit coupling, which would split Au 5d and Ba 5p."], "caution": "The crystal's structure or ground state is in some doubt; see the notes after the results.", "structure": {"cell": {"a": 15.038, "b": 9.28, "c": 10.989, "beta": 133.14}, "sites": [["Ba", "2a", 0, 0, 0], ["Ba", "2a", 0.0963, 0, 0.6775], ["Ba", "2a", 0.5013, 0, 0.0038], ["Ba", "4b", 0.2588, 0.2548, 0.5105], ["Ba", "4b", 0.3434, 0.2443, 0.1706], ["Sr", "2a", 0.6007, 0, 0.6715], ["Au", "2a", 0.5513, 0, 0.3432], ["Au", "4b", 0.2961, 0.2523, 0.8367]], "relaxed_in": "r²SCAN+rVV10", "starting_structure": "a calculated one from the Alexandria database"}, "values": {"filled_shells": {"Ba 5p": {"electrons_per_atom": 6.0, "centre_eV": -14.64, "lower_mark_eV": -14.8, "upper_mark_eV": -14.5}, "Au 5d": {"electrons_per_atom": 9.8, "centre_eV": -5.0, "lower_mark_eV": -5.1, "upper_mark_eV": -4.9}}, "states_at_the_fermi_level_per_eV_per_atom": 0.72, "mean_states_per_eV_per_atom_in_ranges_from_the_fermi_level": {"−1.5 to 0 eV": 0.7, "−0.3 to 0 eV": 0.76, "0 to 0.3 eV": 0.98, "0 to 1.5 eV": 1.65}, "shares_at_the_fermi_level_percent": {"Ba 5d": 64, "Sr 4d": 6, "Au 5d": 1, "the rest": 29}, "states_at_the_fermi_level_per_eV_per_atom_of_its_element": {"Ba 5d": 0.73, "Sr 4d": 0.45, "Au 5d": 0.027}}, "ground_state": {"method": "r²SCAN+rVV10", "program": "our DFT code", "energy_above_hull_meV_per_atom": 19, "magnetic_order": "ferromagnetic", "kind_of_order_is_decided_in_this_method": false}, "notes_on_the_results": {"notes": ["Within 1.5 eV of the Fermi level the density of states, per eV and atom and averaged over about 0.1 eV, is highest (2.26) at +0.80 eV. Within 1.5 eV of the Fermi level it is lowest (0.40) at the lower end of that range.", "The remaining notes are on the crystal's structure and ground state.", "The magnetic order is undecided, since no order with opposed spins was tried. DFT often gives a metal weak moments that the real one lacks, so this one's may not be real."]}, "run_times": {"this_property": ["Our DFT code, r²SCAN+rVV10 single point with density of states, 2 runs (11 atoms, 5×5×5 k-mesh, 10×10×10 k-mesh for the density of states, spin-polarised): 32 to 33 min each on 16 vCPUs (AMD EPYC).", "Of these, the runs added for the analysis of the shells (methods run: r²SCAN+rVV10) used 8.7 vCPU-hours.", "Of these, the runs added for the analysis of the Fermi level (methods run: r²SCAN+rVV10) used 8.5 vCPU-hours.", "A calculation may also rest on runs that weren't added for it."]}}